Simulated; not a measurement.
{"formula": "Sr2GaNbO6", "space_group": "I4/m", "property": "relaxed structure and formation energy", "method": {"name": "r²SCAN", "program": "dft", "known_error": "On oxides and halides in our tests, it missed measured formation enthalpies by 0.07 eV per atom and volumes by 1% on average. Its competing phases and elements may have used one too. Put on one zero, their energies agreed within 0.13 meV per atom in nine of ten, but about one magnetic run in fifty ended in another state."}, "notes": ["A learned potential took the relaxation's first steps, and DFT finished it. No distortion of lower symmetry was looked for, except any that an order of spins or orbitals brings, so the crystal may be unstable against one.", "The hull is built from a list of measured and predicted phases of these elements, in the same method. Most of those were relaxed by a learned potential and then loosely by DFT, which in a few left the potential's cell as it was.", "In our tests the cohesive energies of 22 transition metals missed by 0.4 eV per atom on average, and a compound carries its elements' errors in proportion.", "A label such as O1 counts that element's sites, in the structure's order.", "In a wide-gap oxide of Ti, V, Nb, Ta, Mo or W, the gap in r²SCAN is typically 0 to 15% below the measured edge of absorption, by our tests."], "values": {"formation_energy_eV_per_atom": -2.976, "energy_above_hull_meV_per_atom": 0, "cohesive_energy_eV_per_atom": 5.97, "band_gap_eV": 3.9, "gap_is_direct": true, "least_direct_gap_eV": 3.9, "density_g_per_cm3": 5.87, "volume_Å3_per_atom": 12.26, "magnetic_order": "none", "dimensions_of_bonding": 3, "is_polar": false, "nearest_neighbours_Å": {"Ga–O": 1.98, "Nb–O": 1.98, "Sr–O": 2.64}, "neighbours": {"Sr": "12 O (4 at 2.64, 4 at 2.78 and 4 at 2.95 Å) [SrO₁₂ cuboctahedron]", "Ga": "6 O at 1.98 Å [GaO₆ octahedron]", "Nb": "6 O at 1.98 Å [NbO₆ octahedron]", "O1": "1 Nb at 1.98 Å, 1 Ga at 1.98 Å (Nb–O–Ga 180°) and 4 Sr at 2.78 Å", "O2": "1 Ga at 1.98 Å, 1 Nb at 1.98 Å (Ga–O–Nb 167°) and 4 Sr (2 at 2.64 and 2 at 2.95 Å)"}, "shortest_distances_of_other_pairs_Å": {"Sr–Ga": 3.42, "Sr–Nb": 3.42, "Sr–Sr": 3.93, "Ga–Nb": 3.93}, "lowest_mixture_of_other_formulas": [{"formula": "Sr5Nb4O15", "space_group": "P-3c1", "share_of_atoms": 0.6, "formation_energy_eV_per_atom": -3.215, "structure_is_from": "the Materials Project"}, {"formula": "Sr3Ga4O9", "space_group": "P-1", "share_of_atoms": 0.4, "formation_energy_eV_per_atom": -2.548, "structure_is_from": "the Materials Project"}], "energy_above_that_mixture_meV_per_atom": -28}, "measured": ["Measured: band gap 3.8 eV (powder, diffuse reflectance)."], "structure": {"cell": {"a": 5.562, "c": 7.929}, "sites": [["Sr", "4d", 0, 0.5, 0.25], ["Ga", "2a", 0, 0, 0], ["Nb", "2b", 0, 0, 0.5], ["O", "4e", 0, 0, 0.2501], ["O", "8h", 0.2218, 0.2779, 0]], "relaxed_in": "r²SCAN", "before_relaxation": {"source": "a calculated one from the Materials Cloud three-dimensional crystals database, as copied in the data set Massive Atomic Diversity", "space_group": "I4/m", "cell": {"a": 5.537, "c": 7.922}, "sites": [["Sr", "4d", 0, 0.5, 0.25], ["Ga", "2a", 0, 0, 0], ["Nb", "2b", 0, 0, 0.5], ["O", "4e", 0, 0, 0.2503], ["O", "8h", 0.2147, 0.2854, 0]]}}, "notes_on_the_results": {"notes": ["Through its 12 O, Sr shares faces with 6 Sr, 4 Ga and 4 Nb, and corners with 12 Sr. Through its 6 O, Ga shares faces with 8 Sr, and corners with 6 Nb. Through its 6 O, Nb shares faces with 8 Sr, and corners with 6 Ga.", "The formation energy is relative to fcc Sr (ferromagnetic in r²SCAN, unlike the real metal; the moments lower that metal by about 8 meV per Sr atom), α-Ga, bcc Nb and O₂ molecules.", "Another structure of this formula, one from our own calculations in space group R-3, is level with the crystal, and has nearly the same volume.", "No moments survive from a start with parallel spins.", "The band gap is direct, at Γ."]}, "run_times": {"relaxation_and_ground_state": ["r²SCAN single point, 2 runs (10 atoms): 9 s (300 k-points) and 10 s (4×4×4 k-mesh, spin-polarised) on 4 vCPUs (AMD EPYC).", "r²SCAN relaxation (10 atoms, 4×4×4 k-mesh, 5 steps): 10 s on 4 vCPUs (AMD EPYC).", "r²SCAN single point with band energies, 2 runs (10 atoms, 4×4×4 k-mesh): 8 s (bands at 26 k-points) and 14 s (bands at 80 k-points) on 4 vCPUs (AMD EPYC).", "Together these used 3.4 vCPU-minutes."]}}